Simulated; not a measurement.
{"formula": "Nb4MoSe10", "space_group": "R3m", "property": "electric field gradients and quadrupole couplings", "method": {"name": "r²SCAN+rVV10", "program": "dft", "known_error": "In our tests on 74 crystals, none a known magnet or with a U, 83 quadrupole couplings lay typically 10% from the measured ones, but small ones can be far off, and in four salts with nearly degenerate d orbitals Fe's Mössbauer splittings were mostly 1.6 to 3 times too large."}, "notes": ["The gradients are for atoms at rest. Vzz is the tensor's principal value of largest size. A coupling is the size of eQVzz/h, for the isotope's tabulated quadrupole moment Q (Stone, IAEA, INDC(NDS)-0833, 2021). A site's number counts its element's sites in the structure's order.", "The gradients are those of the magnetic state, whose order, uneven filling of the orbitals or slight distortion can give a site a gradient or an asymmetry that the structure's symmetry forbids. Where it makes a site's atoms differ, the largest is given. An NQR line leaves out the hyperfine field of that order, which would split it.", "The remaining notes are on the crystal's structure and ground state.", "r²SCAN+rVV10 can give a metal moments that are too large, or that the real one lacks, and can choose the wrong order."], "caution": "The crystal's structure or ground state is in some doubt; see the notes after the results.", "structure": {"cell": {"a": 3.44, "c": 96.853}, "sites": [["Nb", "3a", 0, 0, 0], ["Nb", "3a", 0, 0, 0.201], ["Nb", "3a", 0, 0, 0.4003], ["Nb", "3a", 0, 0, 0.8006], ["Mo", "3a", 0, 0, 0.6006], ["Se", "3a", 0, 0, 0.0497], ["Se", "3a", 0, 0, 0.0844], ["Se", "3a", 0, 0, 0.2506], ["Se", "3a", 0, 0, 0.2839], ["Se", "3a", 0, 0, 0.45], ["Se", "3a", 0, 0, 0.4847], ["Se", "3a", 0, 0, 0.6494], ["Se", "3a", 0, 0, 0.684], ["Se", "3a", 0, 0, 0.8503], ["Se", "3a", 0, 0, 0.885]], "relaxed_in": "r²SCAN+rVV10", "starting_structure": "a calculated one, made by putting other elements into a structure from the Materials Project or the Crystallography Open Database and relaxing it with the learned potential PET-OMat"}, "values": {"sites": {"Nb1": {"Vzz_1e21_V_per_m2": -7.62, "asymmetry": 0.0, "Vzz_axis": "along c", "isotope": "93Nb", "quadrupole_coupling_size_MHz": 59.0, "highest_NQR_line_MHz": 9.83}, "Nb2": {"Vzz_1e21_V_per_m2": -7.62, "asymmetry": 0.0, "Vzz_axis": "along c", "isotope": "93Nb", "quadrupole_coupling_size_MHz": 59.0, "highest_NQR_line_MHz": 9.83}, "Nb3": {"Vzz_1e21_V_per_m2": -7.75, "asymmetry": 0.0, "Vzz_axis": "along c", "isotope": "93Nb", "quadrupole_coupling_size_MHz": 59.9, "highest_NQR_line_MHz": 9.99}, "Nb4": {"Vzz_1e21_V_per_m2": -7.75, "asymmetry": 0.0, "Vzz_axis": "along c", "isotope": "93Nb", "quadrupole_coupling_size_MHz": 60.0, "highest_NQR_line_MHz": 10.0}, "Mo": {"Vzz_1e21_V_per_m2": -8.49, "asymmetry": 0.0, "isotope": "95Mo", "quadrupole_coupling_size_MHz": 4.51, "highest_NQR_line_MHz": 1.35}, "Se1": {"Vzz_1e21_V_per_m2": -5.75, "asymmetry": 0.0}, "Se2": {"Vzz_1e21_V_per_m2": -5.51, "asymmetry": 0.0}, "Se3": {"Vzz_1e21_V_per_m2": -11.1, "asymmetry": 0.0}, "Se4": {"Vzz_1e21_V_per_m2": -10.5, "asymmetry": 0.0}, "Se5": {"Vzz_1e21_V_per_m2": -5.74, "asymmetry": 0.0}, "Se6": {"Vzz_1e21_V_per_m2": -5.52, "asymmetry": 0.0}, "Se7": {"Vzz_1e21_V_per_m2": -5.62, "asymmetry": 0.0}, "Se8": {"Vzz_1e21_V_per_m2": -5.5, "asymmetry": 0.0}, "Se9": {"Vzz_1e21_V_per_m2": -5.76, "asymmetry": 0.0}, "Se10": {"Vzz_1e21_V_per_m2": -5.53, "asymmetry": 0.0}}}, "ground_state": {"method": "r²SCAN+rVV10", "program": "dft", "energy_above_hull_meV_per_atom": 11, "magnetic_order": "ferromagnetic", "kind_of_order_is_decided_in_this_method": false}, "notes_on_the_results": {"notes": ["By Löwdin's projections, Nb2's d orbitals hold 4.08 electrons, and dxy + dx²−y² − (dxz + dyz)/2 − dz² is −0.01, with z along the axis of Vzz; Nb3's d orbitals hold 4.08 electrons, and dxy + dx²−y² − (dxz + dyz)/2 − dz² is −0.01, with z along the axis of Vzz; Nb4's d orbitals hold 4.08 electrons, and dxy + dx²−y² − (dxz + dyz)/2 − dz² is −0.01, with z along the axis of Vzz. These counts move charge from anions to cations, so they compare only between sites with like neighbours, and to about 0.03 electron. A positive imbalance makes Vzz more positive, but uneven p orbitals, which aren't counted, often outweigh it.", "At Mo, Se1, Se2, Se3, Se4, Se5, Se6, Se7, Se8, Se9 and Se10, a coarser mesh of k-points may change the gradient by up to a quarter, or by 0.04 × 10²¹ V/m² where it is small.", "The remaining notes are on the crystal's structure and ground state.", "The crystal's relaxation moved far from the starting structure.", "The magnetic order is undecided, since the lowest states are too close to rank with confidence."]}, "run_times": {"this_property": ["r²SCAN+rVV10 single point with electric field gradients, 2 runs (15 atoms, spin-polarised): 97 s (361 k-points) and 2.6 min (784 k-points) on 16 vCPUs (AMD EPYC).", "r²SCAN+rVV10 single point (15 atoms, 392 k-points, spin-polarised): 1.9 min on 16 vCPUs (AMD EPYC).", "Together these used 99 vCPU-minutes."]}}